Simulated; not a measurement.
{"formula": "Ca3Si2P4", "space_group": "P2_1/c", "property": "Bader charges", "method": {"name": "r²SCAN, with Bader's analysis of the density", "program": "our DFT code", "known_error": "In our tests on over 100 crystals, our DFT code's and VASP's mean charges of an element differed by 0.01 e in the median, and by about 0.3 e at most, in perchlorates, where our DFT code's match a calculation with all the electrons."}, "notes": ["Sites are numbered by element in the order of the structure's list, and are given only where an element's atoms differ by 0.05 e or more.", "A Bader charge is not an oxidation state: in a salt it's usually smaller, and in an alloy it also counts how the atoms share the space.", "Our own script averages the atoms' charges, and gives any maximum of the density on a bond between two like atoms of a non-metal or metalloid to those atoms.", "The remaining notes are on the crystal's structure and ground state.", "The gap in r²SCAN is typically 20 to 30% too narrow, by our tests."], "values": {"mean_charges_e": {"Ca": 1.46, "Si": 1.49, "P": -1.84}, "charges_of_unlike_sites_e": {"Si1": 1.6, "Si2": 1.38, "P1": -1.9, "P2": -1.81, "P3": -1.89, "P4": -1.77}, "mean_basin_volumes_Å3": {"Ca": 14.0, "Si": 11.1, "P": 33.1}}, "structure": {"cell": {"a": 7.092, "b": 17.241, "c": 6.931, "beta": 111.77}, "sites": [["Ca", "4e", 0.2168, 0.1837, 0.012], ["Ca", "4e", 0.256, 0.0623, 0.5117], ["Ca", "4e", 0.2613, 0.5581, 0.5046], ["Si", "4e", 0.212, 0.6282, 0.0287], ["Si", "4e", 0.316, 0.7416, 0.9145], ["P", "4e", 0.0102, 0.5615, 0.7563], ["P", "4e", 0.0453, 0.686, 0.2216], ["P", "4e", 0.4927, 0.5681, 0.2389], ["P", "4e", 0.4992, 0.6994, 0.7234]], "relaxed_in": "r²SCAN", "starting_structure": "a calculated one from the Materials Project"}, "ground_state": {"method": "r²SCAN", "program": "our DFT code", "energy_above_hull_meV_per_atom": 0, "magnetic_order": "none"}, "run_times": {"this_property": ["Our DFT code, r²SCAN single point with Bader charges (36 atoms, 60 k-points): 26 s on 16 vCPUs (AMD EPYC)."]}}